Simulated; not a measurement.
{"formula": "Hg2Sb3I", "space_group": "C2/c", "property": "relaxed structure and formation energy", "method": {"name": "r²SCAN+rVV10", "program": "dft"}, "notes": ["A learned potential took the relaxation's first steps, and DFT finished it. No distortion of lower symmetry was looked for, except any that an order of spins or orbitals brings, so the crystal may be unstable against one.", "The values with spin–orbit coupling rest on a further run, with no atom moved. All the others leave it out.", "The hull is built from a list of measured and predicted phases of these elements, in the same method. Most of those were relaxed by a learned potential and then loosely by DFT, which in a few left the potential's cell as it was.", "A label such as Sb1 counts that element's sites, in the structure's order.", "Our list of phases has no other structure of this formula, so none was compared.", "Without spin–orbit coupling, a narrow gap in r²SCAN+rVV10 of a compound of Sb, Te, Hg or Tl can be too wide as well as too narrow."], "structure": {"cell": {"a": 8.589, "b": 10.295, "c": 8.973, "beta": 100.46}, "sites": [["Hg", "8f", 0.2243, 0.1316, 0.1523], ["Sb", "4e", 0, 0.2837, 0.25], ["Sb", "8f", 0.1473, 0.4402, 0.4949], ["I", "4e", 0, 0.8506, 0.25]], "relaxed_in": "r²SCAN+rVV10", "before_relaxation": {"source": "a calculated one, made by putting other elements into a structure from the Materials Project or the Crystallography Open Database and relaxing it with the learned potential PET-OMat", "space_group": "C2/c", "cell": {"a": 8.849, "b": 10.383, "c": 9.246, "beta": 98.88}, "sites": [["Hg", "8f", 0.2302, 0.1352, 0.1565], ["Sb", "4e", 0, 0.2851, 0.25], ["Sb", "8f", 0.1444, 0.4396, 0.4905], ["I", "4e", 0, 0.8477, 0.25]]}}, "values": {"formation_energy_eV_per_atom": -0.12, "energy_above_hull_meV_per_atom": 0, "cohesive_energy_eV_per_atom": 2.01, "band_gap_eV": 0.97, "gap_is_direct": false, "least_direct_gap_eV": 1.14, "density_g_per_cm3": 7.61, "volume_Å3_per_atom": 32.51, "magnetic_order": "none", "formation_energy_with_spin_orbit_eV_per_atom": -0.123, "band_gap_with_spin_orbit_eV": 0.95, "least_direct_gap_with_spin_orbit_eV": 1.07, "dimensions_of_bonding": 3, "is_polar": false, "nearest_neighbours_Å": {"Hg–Sb": 2.72, "Hg–I": 3.27}, "neighbours": {"Hg": "3 Sb (1 at 2.72, 1 at 2.75 and 1 at 3.24 Å, the nearest two 160° apart), 3 I (1 at 3.27, 1 at 3.67 and 1 at 3.77 Å) and 1 Hg at 3.75 Å", "Sb1": "2 Hg at 2.75 Å and 2 Sb at 2.83 Å", "Sb2": "2 Hg at 2.72 and 3.24 Å and 2 Sb at 2.83 Å", "I": "6 Hg (2 at 3.27, 2 at 3.67 and 2 at 3.77 Å, the nearest two 93° apart)"}, "lowest_mixture_of_other_formulas": [{"formula": "Hg4Sb2I3", "space_group": "Pa-3", "share_of_atoms": 0.5, "formation_energy_eV_per_atom": -0.218, "structure_is_from": "the Materials Project"}, {"formula": "Sb", "share_of_atoms": 0.389}, {"formula": "Hg", "share_of_atoms": 0.111}], "energy_above_that_mixture_meV_per_atom": -11}, "notes_on_the_results": {"notes": ["Through its 3 I, Hg shares edges with 2 Hg, and corners with 11 Hg (Hg–I–Hg 76 to 174°). That count leaves out Sb.", "The formation energy is relative to solid Hg, rhombohedral Sb and solid I₂.", "No moments survive from a start with parallel spins.", "The band gap is indirect, from Γ to a point near k = (0, 0.57, 0). The least direct gap lies at a point near k = (0, 0.52, 0). Here k is in the reciprocal axes of the conventional cell."], "on_the_method": {"known_error": "On compounds with a large volume per atom in our tests, it missed measured formation enthalpies by 0.06 eV per atom and volumes by 1.7% on average. Its competing phases and elements may have used any of our builds. Put on one zero, their energies agreed within 0.13 meV per atom in nine of ten, but about one magnetic run in fifty ended in another state."}}, "run_times": {"relaxation_and_ground_state": ["The learned potential PET-MAD, first guess at the structure, which DFT may not use (12 atoms): 13 s on 4 vCPUs (AMD EPYC).", "r²SCAN+rVV10 single point, 2 runs (12 atoms): 11 s (18 k-points) and 25 s (30 k-points, spin-polarised) on 4 vCPUs (Intel Xeon).", "r²SCAN+rVV10 relaxation, 2 runs (12 atoms): 18 s (120 k-points, 3 steps) and 27 s (30 k-points, 9 steps) on 16 vCPUs (Intel Xeon).", "r²SCAN+rVV10 single point with band energies, 2 runs (12 atoms, 30 k-points): 14 s (bands at 45 k-points) and 14 s (bands at 46 k-points) on 16 vCPUs (Intel Xeon).", "r²SCAN+rVV10 single point with band energies (12 atoms, 30 k-points, bands at 11 k-points): 18 s on 4 vCPUs (Intel Xeon).", "r²SCAN+rVV10+SOC single point with band energies (12 atoms, 18 k-points, bands at 12 k-points): 32 s on 16 vCPUs (Intel Xeon).", "Together these used 32 vCPU-minutes."]}}